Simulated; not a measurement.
{"formula": "AgZn8Ga6", "space_group": "R-3", "property": "plasma frequency and Fermi velocity", "method": {"name": "r²SCAN", "program": "The DFT code and BoltzTraP2 26.3.1", "known_error": "In our tests on 28 metals, its plasma frequencies missed the measured ones by 13% in the median and were mostly too high, most of all in the magnets Fe and FeSn, at 1.7 and 2.6 times the measured."}, "notes": ["BoltzTraP2 interpolated the bands from 3566 irreducible k-points. The sums over the Fermi surface are at 300 K, without spin–orbit coupling. The plasma frequency is Drude's, unscreened. All electrons are taken to have one mean free path λ, which isn't calculated. Correlations that make electrons heavier are left out."], "caution": "The crystal's structure or ground state is in some doubt; see the notes after the results.", "values": {"plasma_frequency_eV": 6.05, "rms_fermi_velocity_1e5_m_per_s": 8.75, "resistivity_times_mean_free_path_1e-16_ohm_m2": 12.7, "lowest_plasma_frequency_eV": 5.98, "highest_plasma_frequency_eV": 6.18, "resistivity_times_mean_free_path_along_best_axis_1e-16_ohm_m2": 12.0, "resistivity_times_mean_free_path_along_worst_axis_1e-16_ohm_m2": 13.0}, "structure": {"cell": {"a": 8.499, "c": 12.132}, "sites": [["Ag", "3a", 0, 0, 0], ["Zn", "6c", 0, 0, 0.2185], ["Zn", "18f", 0.0381, 0.4151, 0.571], ["Ga", "18f", 0.0329, 0.2072, 0.4082]], "relaxed_in": "r²SCAN", "starting_structure": "a calculated one from the Alexandria database"}, "ground_state": {"method": "r²SCAN", "program": "dft", "energy_above_hull_meV_per_atom": 134, "magnetic_order": "none"}, "notes_on_the_results": {"notes": ["The plasma frequency is 5.98 eV in the ab plane and 6.18 along c, with a root mean square of 6.05. On their own k-mesh, these sums have 0.31 states per eV and atom at the Fermi level.", "The resistivity times λ is 13.0 × 10⁻¹⁶ Ω m² in the ab plane and 12.0 along c, with a harmonic mean of 12.7.", "The remaining notes are on the crystal's structure and ground state.", "Started from a learned potential's guess instead, DFT relaxes the crystal into another form, with space group R-3 and 16.49 Å³ per atom, which is 32 meV per atom lower, and which the energy above the hull doesn't count."]}, "run_times": {"this_property": ["r²SCAN single point with band energies, 11 runs (15 atoms, 6×6×6 k-mesh): from 10 s (bands at 70 k-points) to 45 s (bands at 1,189 k-points) on 16 vCPUs (AMD EPYC), summing to 4.7 min.", "BoltzTraP2, band interpolation and Boltzmann transport, 4 runs (15 atoms): from 7 s (7 bands, 70 irreducible k-points) to 14 s (8 bands, 1,120 irreducible k-points) on 4 vCPUs (Intel Xeon), summing to 42 s.", "BoltzTraP2, band interpolation and Boltzmann transport (15 atoms, 8 bands, 3,566 irreducible k-points): 34 s on 32 vCPUs (AMD EPYC).", "Together these used 95 vCPU-minutes."]}}